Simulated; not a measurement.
{"formula": "Mg4RhSn2", "space_group": "Cmmm", "property": "orbital make-up of the electronic states", "method": {"name": "r²SCAN, with Löwdin's projections of the states", "program": "our DFT code", "known_error": "In our tests on 61 crystals, our DFT code and VASP agreed within 0.05 eV on a centre and 1 point on a share nine times in ten, but another choice of orbitals often changes a share by 10 to 60% of itself, and typically moves a centre by 0.1 eV, or by 0.3 for an early metal's d and 0.7 for a metal's p."}, "notes": ["Our DFT code projects the states on free atoms' orbitals, made orthogonal by Löwdin's method, and our own script averages over energy, so counts and shares are approximate.", "A shell's centre is the mean energy of the middle 80% of its filled states, over all its element's atoms, and its marks are the means around their 10% and 90% points. Its count includes its share of the bonds, so a formally empty shell has one too.", "Energies are from the Fermi level, and states are counted down to −12 eV, or −17 for Sn 5s and Sn 5p. A shell may have gaps between its marks, so its centre is a mean and needn't be a level. Weight in a distant band can pull a mark far out, and the centre too.", "Densities of states are of both spins, and are converged to about 5%, except beside narrow peaks and in dips. Those at the Fermi level are averaged over about 0.1 eV, so beside a steep edge they take in its tail.", "The rest of the states lies in shells that aren't named, such as most elements' outer s, or in no orbital, as between the atoms. Most metals' empty p shells aren't projected on, so their neighbours' counts and shares take in part of that weight.", "These states are calculated without spin–orbit coupling, which would split Sn 5p."], "structure": {"cell": {"a": 8.069, "b": 8.411, "c": 4.336}, "sites": [["Mg", "4e", 0.25, 0.25, 0], ["Mg", "4h", 0.2781, 0, 0.5], ["Rh", "2a", 0, 0, 0], ["Sn", "4j", 0, 0.2184, 0.5]], "relaxed_in": "r²SCAN", "starting_structure": "a calculated one from the Alexandria database"}, "values": {"filled_shells": {"Rh 4d": {"electrons_per_atom": 8.7, "centre_eV": -2.44, "lower_mark_eV": -3.8, "upper_mark_eV": -1.2}, "Sn 5s": {"electrons_per_atom": 1.7, "centre_eV": -7.85, "lower_mark_eV": -9.5, "upper_mark_eV": -3.3}, "Sn 5p": {"electrons_per_atom": 3.8, "centre_eV": -2.97, "lower_mark_eV": -5.4, "upper_mark_eV": -0.7}}, "states_at_the_fermi_level_per_eV_per_atom": 0.28, "mean_states_per_eV_per_atom_in_ranges_from_the_fermi_level": {"−1.5 to 0 eV": 0.42, "−0.3 to 0 eV": 0.3, "0 to 0.3 eV": 0.25, "0 to 1.5 eV": 0.34}, "shares_at_the_fermi_level_percent": {"Sn 5p": 46, "Rh 4d": 17, "Sn 5s": 3, "the rest": 34}, "states_at_the_fermi_level_per_eV_per_atom_of_its_element": {"Rh 4d": 0.34, "Sn 5s": 0.031, "Sn 5p": 0.44}}, "ground_state": {"method": "r²SCAN", "program": "our DFT code", "energy_above_hull_meV_per_atom": 112, "magnetic_order": "none"}, "notes_on_the_results": {"notes": ["Within 1.5 eV of the Fermi level the density of states, per eV and atom and averaged over about 0.1 eV, is highest (0.62) at −1.15 eV. Within 1.5 eV of the Fermi level it is lowest (0.22) at +0.30 eV."]}, "run_times": {"this_property": ["Our DFT code, r²SCAN single point with density of states (7 atoms, 288 k-points, 1,815-point k-mesh for the density of states): 12 s on 16 vCPUs (AMD EPYC)."]}}